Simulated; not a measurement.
{"formula": "BiCuMo2O8", "space_group": "P1", "property": "Raman spectrum", "method": {"name": "harmonic modes at Γ, from force constants, Born charges and Raman tensors by perturbation theory in r²SCAN, with Placzek's formula for a powder's areas at 532 nm and 300 K, off resonance", "program": "The DFT code, with our own scripts for the modes, their symmetries and their areas", "known_error": "In our tests on 40 insulators, half of 110 measured Raman lines were met within 1.4%, and nine in ten within 7%; the line of largest area was the one that is measured strongest in 8 of 10 crystals (whose spectra we took from memory), and no efficiency was set against a measured one."}, "notes": ["Strongest means of largest area. Widths aren't calculated, and a narrow line may stand taller.", "Only a few kinds of bond are examined in naming a mode's motion, so it may also stretch others.", "Copper's filled 3d levels lie too high in r²SCAN, which often makes the gap far too narrow, so the electrons' response may be several times too large.", "The vibrations are calculated without spin–orbit coupling, which can shift them with such heavy atoms.", "Stability away from Γ wasn't calculated.", "The remaining notes are on the crystal's structure and ground state.", "r²SCAN binds monovalent Cu in oxides too weakly against divalent Cu and the metal, by about 0.1 eV for each Cu atom in our test against measurement. So it makes Cu₂O unstable against CuO and Cu, though the real one is stable.", "r²SCAN puts Cu's and Ag's filled d levels too high, so such a compound's gap is typically 0.8 to 1.5 eV too narrow, and can close."], "caution": "Some of these results are doubtful; see the notes after them.", "structure": {"cell": {"a": 4.985, "b": 6.056, "c": 6.143, "alpha": 110.06, "beta": 92.56, "gamma": 112.6}, "sites": [["Bi", "1a", 0, 0, 0], ["Cu", "1a", 0.4731, 0.9831, 0.4766], ["Mo", "1a", 0.2372, 0.4673, 0.6696], ["Mo", "1a", 0.7626, 0.5329, 0.3332], ["O", "1a", -0.0066, 0.2525, 0.7798], ["O", "1a", 0.0201, 0.753, 0.2311], ["O", "1a", 0.0374, 0.6939, 0.6668], ["O", "1a", 0.4496, 0.2918, 0.5222], ["O", "1a", 0.4982, 0.7246, 0.9261], ["O", "1a", 0.5091, 0.2792, 0.0737], ["O", "1a", 0.5495, 0.7091, 0.4764], ["O", "1a", 0.961, 0.3069, 0.3402]], "relaxed_in": "r²SCAN", "starting_structure": "a calculated one from the Alexandria database"}, "values": {"lines_allowed_by_symmetry": 33, "strongest_line_cm-1": 772, "strongest_line_percent_of_area": 22, "strongest_line_efficiency_1e-9_per_cm_per_sr": 6700, "total_efficiency_1e-9_per_cm_per_sr": 30000, "lines": [{"frequency_cm-1": 34, "symmetry": "A", "area_percent_of_strongest": null, "kinetic_energy_and_motion": "Cu 86%"}, {"frequency_cm-1": 70, "symmetry": "A", "area_percent_of_strongest": 1, "kinetic_energy_and_motion": "Bi 53%, O 27%, Mo 18%"}, {"frequency_cm-1": 73, "symmetry": "A", "area_percent_of_strongest": "<1", "kinetic_energy_and_motion": "Bi 59%, Cu 16%"}, {"frequency_cm-1": 91, "symmetry": "A", "area_percent_of_strongest": 1, "kinetic_energy_and_motion": "Cu 56%, Bi 30%"}, {"frequency_cm-1": 102, "symmetry": "A", "area_percent_of_strongest": 1, "kinetic_energy_and_motion": "Bi 34%, O 24%, Mo 21%"}, {"frequency_cm-1": 126, "symmetry": "A", "area_percent_of_strongest": 32, "kinetic_energy_and_motion": "O 80%, Mo 19%"}, {"frequency_cm-1": 140, "symmetry": "A", "area_percent_of_strongest": 18, "kinetic_energy_and_motion": "Mo 70%, O 28%"}, {"frequency_cm-1": 156, "symmetry": "A", "area_percent_of_strongest": 32, "kinetic_energy_and_motion": "O 70%, Mo 29%"}, {"frequency_cm-1": 170, "symmetry": "A", "area_percent_of_strongest": 1, "kinetic_energy_and_motion": "O 89%"}, {"frequency_cm-1": 188, "symmetry": "A", "area_percent_of_strongest": 3, "kinetic_energy_and_motion": "O 56%, Cu 34%"}, {"frequency_cm-1": 209, "symmetry": "A", "area_percent_of_strongest": 1, "kinetic_energy_and_motion": "O 98%"}, {"frequency_cm-1": 215, "symmetry": "A", "area_percent_of_strongest": 6, "kinetic_energy_and_motion": "O 71%, Mo 29%"}, {"frequency_cm-1": 237, "symmetry": "A", "area_percent_of_strongest": 3, "kinetic_energy_and_motion": "O 92%"}, {"frequency_cm-1": 250, "symmetry": "A", "area_percent_of_strongest": 54, "kinetic_energy_and_motion": "O 99%"}, {"frequency_cm-1": 265, "symmetry": "A", "area_percent_of_strongest": 23, "kinetic_energy_and_motion": "Mo 56%, O 43%"}, {"frequency_cm-1": 289, "symmetry": "A", "area_percent_of_strongest": "<1", "kinetic_energy_and_motion": "O 72%, Mo 21%"}, {"frequency_cm-1": 303, "symmetry": "A", "area_percent_of_strongest": 2, "kinetic_energy_and_motion": "O 79%, Mo 18%"}, {"frequency_cm-1": 308, "symmetry": "A", "area_percent_of_strongest": 5, "kinetic_energy_and_motion": "O 89%"}, {"frequency_cm-1": 334, "symmetry": "A", "area_percent_of_strongest": 1, "kinetic_energy_and_motion": "O 75%, Mo 23%"}, {"frequency_cm-1": 347, "symmetry": "A", "area_percent_of_strongest": 25, "kinetic_energy_and_motion": "O 76%, Mo 24%"}, {"frequency_cm-1": 369, "symmetry": "A", "area_percent_of_strongest": 2, "kinetic_energy_and_motion": "O 90%"}, {"frequency_cm-1": 374, "symmetry": "A", "area_percent_of_strongest": 2, "kinetic_energy_and_motion": "O 87%"}, {"frequency_cm-1": 417, "symmetry": "A", "area_percent_of_strongest": 1, "kinetic_energy_and_motion": "O 60%, Cu 29%"}, {"frequency_cm-1": 451, "symmetry": "A", "area_percent_of_strongest": 5, "kinetic_energy_and_motion": "O 93%"}, {"frequency_cm-1": 530, "symmetry": "A", "area_percent_of_strongest": 5, "kinetic_energy_and_motion": "O 99%; stretches Mo–O"}, {"frequency_cm-1": 548, "symmetry": "A", "area_percent_of_strongest": "<1", "kinetic_energy_and_motion": "O 85%; stretches Mo–O"}, {"frequency_cm-1": 635, "symmetry": "A", "area_percent_of_strongest": 7, "kinetic_energy_and_motion": "O 96%; stretches Mo–O"}, {"frequency_cm-1": 718, "symmetry": "A", "area_percent_of_strongest": 2, "kinetic_energy_and_motion": "O 78%, Mo 21%; stretches Mo–O"}, {"frequency_cm-1": 729, "symmetry": "A", "area_percent_of_strongest": 1, "kinetic_energy_and_motion": "O 86%; stretches Mo–O"}, {"frequency_cm-1": 764, "symmetry": "A", "area_percent_of_strongest": 10, "kinetic_energy_and_motion": "O 82%, Mo 18%; stretches Mo–O"}, {"frequency_cm-1": 772, "symmetry": "A", "area_percent_of_strongest": 100, "kinetic_energy_and_motion": "O 92%; stretches Mo–O"}, {"frequency_cm-1": 811, "symmetry": "A", "area_percent_of_strongest": 6, "kinetic_energy_and_motion": "O 96%; stretches Mo–O"}, {"frequency_cm-1": 856, "symmetry": "A", "area_percent_of_strongest": 93, "kinetic_energy_and_motion": "O 93%; stretches Mo–O"}], "optical_modes_by_where_symmetry_allows_them": {"Raman and infrared": "33A"}, "mean_electronic_permittivity": 7.38}, "ground_state": {"method": "r²SCAN", "program": "dft", "energy_above_hull_meV_per_atom": 14, "magnetic_order": "none"}, "notes_on_the_results": {"notes": ["Its lines under 50 cm⁻¹ aren't counted among the strongest, in the shares or in the efficiencies. They lie close to the laser's own line, and their areas go nearly as the inverse square of an unsure frequency. As calculated, and in percent of the strongest line above 50 cm⁻¹, the area is 69 at 34 cm⁻¹.", "The line at 856 cm⁻¹ is 93% as strong as the strongest, so a small error could make them change places.", "In the vibration at 772 cm⁻¹, with the largest move of an atom taken as 0.1 Å, the first-order changes of length include −0.06 to +0.11 Å for Mo–O (1.76 to 2.09 Å long, and changing most at 1.83), −0.09 to −0.08 Å for Cu–O (1.84 Å long) and −0.01 to +0.03 Å for Bi–O (2.31 to 2.41 Å long, and changing most at 2.36).", "For the three strongest lines above 50 cm⁻¹, the sites with at least 15% of the kinetic energy are: O7 (43%) and O4 (35%) in the A line at 772 cm⁻¹; O1 (32%), O6 (20%) and O5 (19%) in the A line at 856 cm⁻¹; O8 (19%), O7 (18%), O3 (16%) and O4 (16%) in the A line at 250 cm⁻¹. An element's sites are numbered in the structure's order.", "With a least direct gap of only 1.14 eV in r²SCAN, the Raman strengths are rough, and in our test a gap of 1.2 eV gave ZnO the wrong strongest line. They grow fast as a gap narrows, so any error in the gap shows in them, and a laser of 2.33 eV that is near the real gap, or above it, gives other strengths, by resonance.", "Polar modes are given at their transverse frequencies, with only the Raman area that is scattered within about 15 cm⁻¹ of those. Their longitudinal and oblique waves scatter at other frequencies, up to 869 cm⁻¹, and are left out of the lines, the total and the shares."]}, "run_times": {"this_property": ["r²SCAN DFPT Γ-point phonons, permittivity and Born charges with their ground state (12 atoms, 160 k-points, further k-points of its own for the field's response): 81 s on 16 vCPUs (AMD EPYC).", "r²SCAN DFPT Γ-point phonons with their ground state (12 atoms, 560 k-points): 4.4 min on 16 vCPUs (AMD EPYC).", "r²SCAN DFPT Raman tensors and χ⁽²⁾ with their ground state (12 atoms, 80 k-points, further k-points of its own for the field's response): 6.3 min on 16 vCPUs (Intel Xeon).", "Together these used 3.2 vCPU-hours."]}}